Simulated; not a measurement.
{"step": "Co(iPr-dad)2* → Co(iPr-dad)* + iPr-dad*", "abbreviations": {"iPr-dad": "1,4-diisopropyl-1,4-diazabutadiene, C8H16N2"}, "face": "CoSi₂(111)", "about": "Part of a network of reactions for the thermal atomic layer deposition of CoSi2 on itself. The slab was cut from the crystal at rev-vdW-DF2's lattice (a = 5.349 Å), and is 10.7 Å thick, with its lowest 50% of atoms held and Si outermost. In rev-vdW-DF2 it had the lowest surface energy of 18 endings of 9 low-index faces that aren't polar, each in its smallest cell, at chemical potentials midway between those of the film's equilibria with its two neighbouring solids. In rev-vdW-DF2's tests of this slab with Cl, CO and an adatom, a finer k-mesh than the energies' moved an energy of adsorption by up to 0.02 eV (1.6%), a wider cell (where the site was the same) by 0.01 eV (1.2%), and more held layers by 0.09 eV (7.5%), where the percentages are of those energies' mean size.", "method": "Plane-wave PAW DFT in our DFT code. rev-vdW-DF2 made the structures and vibrations, from starts that learned potentials proposed, and r²SCAN+rVV10, optB88-vdW and RPBE are single points on those structures. optB88-vdW is close kin to rev-vdW-DF2, so their agreement shows little, and RPBE has no dispersion, so it binds large fragments too weakly. A star marks what is adsorbed. Each fragment is alone in its cell on a clean face, where a film that grows is crowded and rough. Energies are electronic, with no zero-point energy unless they say so. The slab is Co48Si96, with its lowest 72 atoms held, in a cell of 1.49 nm² by 35 Å, with a dipole correction. Its k-mesh is 2×2 shifted for structures and 3×3 shifted for energies, which are extrapolated from a Gaussian smearing of 0.2 eV. Each energy had a search for lower electronic states. rev-vdW-DF2's also tested for a magnet, and the other methods have spin only where it found one. Wavenumbers are with the slab held still, so by the reduced mass the stretch of a bond to one of its atoms is too low, by up to about half where that atom is much the lighter. Reactants and products are each at their lowest found, and apart, from runs that aren't among those timed here. For a metal complex that any cycle doses, a whole silane, H2, O2, O3 and N2O, that is only among the forms in which it lands from the gas. Free molecules and solids were relaxed in rev-vdW-DF2 too, in cells and meshes of their own, and each method has one cutoff for them and the slab. Atoms count as bonded within 1.22 times the sum of their covalent radii plus 0.1 Å, and hollows of different stacking aren't told apart.", "search": "The learned potential PET-MAD began 64 scans, and refined the lowest, which it also tried at 24 other places. Another learned potential climbed from 32 copies of the lowest tops. DFT tried 2 of the lowest paths, and a lower one may exist. Moves between sites and conformers are taken to be faster than the step. One calculator jumped between all these structures, which is the likely cause of any warning on its trajectory's energy.", "known_errors": ["Against 15 barriers of small molecules on Ru, Rh, Ir and NiAl, derived from measurements (three are those of functionals that match molecular beams, one of them RPBE), the mean absolute error was 0.41 eV (46% of the mean size) in rev-vdW-DF2, 0.50 (55%) in r²SCAN+rVV10, 0.35 (39%) in optB88-vdW and 0.16 (18%) in RPBE. On average rev-vdW-DF2 put the 7 from the gas 0.56 eV (77%) too low, the 5 splittings on the surface 0.29 eV (31%) too low and the 3 recombinations 0.28 eV (22%) too high. In rev-vdW-DF2, 29 differences between them of over 0.2 eV (0.87 on average) were 58% off, and 86% had the right sign. So rev-vdW-DF2 missed our pass mark (0.2 eV and 25%, with differences under 50% off and 85% right in sign). RPBE met it. Trends between faces are barely tested. No measured case had a halogen, a precursor or a large ligand, or was on Mo or a silicide.", "In all 26 whole reactions that were checked against tabulated enthalpies (of metal halides, carbonyls and RuO₄), all four methods put the way from the gaseous precursor to the film too far uphill, by a mean 1.6 to 1.9 eV a molecule (47% to 57% of the mean size). Their spread doesn't show this error, and how it's shared among the steps is unknown.", "A random 162 steps were searched again on PET-MAD alone, about three times as hard and from another seed. In rev-vdW-DF2 its top was over 0.1 eV lower (about 14% of a typical barrier) in 24, and that much higher in 11. Only 10 of the lower ones were converged saddles that lead to the products, and those were at most 0.5 eV lower.", "As a test of the program alone, VASP made r²SCAN+rVV10 single points on the same structures for 1099 steps of smaller fragments without spin. Its barriers differed from our DFT code's by a mean 0.004 eV (0.6% of their mean size), and by at most 0.03."], "outcome": "The top is a saddle that was converged on DFT's forces, with a negative curvature along its mode. DFT relaxations from its two sides gave the structures before and after it. Those could stop at 0.05 eV/Å, so either may be a shelf and no true minimum. It's the highest point of a path of several stages, not all of which DFT followed.", "top_above_the_reactants_eV": {"rev-vdW-DF2": 0.62, "r²SCAN+rVV10": 0.35, "optB88-vdW": 0.59, "RPBE": 0.52, "range": "0.27 eV, 52% of their mean size (0.27 eV without RPBE)"}, "top_above_the_free_molecule_eV": {"rev-vdW-DF2": -0.88, "r²SCAN+rVV10": -1.09, "optB88-vdW": -1.12, "RPBE": 0.93, "range": "2.05 eV, 204% of their mean size (0.24 eV without RPBE)", "signs": "differ, but only by RPBE's"}, "reaction_energy_eV": {"rev-vdW-DF2": -3.36, "r²SCAN+rVV10": -3.72, "optB88-vdW": -3.02, "RPBE": -2.01, "range": "1.71 eV, 56% of their mean size (0.70 eV without RPBE)", "signs": "agree"}, "rates": {"about": "By transition-state theory, at kT/h over the highest in free energy of the top and the two sides, with no tunnelling, diffusion or count of equivalent paths. Where two fragments meet, a constant is per site, and is to be multiplied by both coverages. The adsorbate's atoms vibrate harmonically on a rigid slab, with imaginary modes and those under 50 cm⁻¹ raised to that, which understates the entropy of what is loosely bound.", "°C": [200, 300, 400], "forward": {"rev-vdW-DF2_zero_point_change_to_the_top_eV": -0.07, "rev-vdW-DF2_prefactor_over_the_top_at_300_°C_per_s": "2.3e+13", "log10_rate_constant_per_s": {"rev-vdW-DF2": [7.5, 8.6, 9.3], "r²SCAN+rVV10": [10.3, 10.9, 11.3], "optB88-vdW": [7.8, 8.8, 9.6], "RPBE": [8.5, 9.4, 10.1], "range": [2.8, 2.3, 2.0], "range_without_RPBE": [2.8, 2.3, 2.0]}}, "backward": {"rev-vdW-DF2_zero_point_change_to_the_top_eV": -0.09, "rev-vdW-DF2_prefactor_over_the_top_at_300_°C_per_s": "4.4e+15", "log10_rate_constant_per_s": {"rev-vdW-DF2": [-25.9, -18.6, -13.4], "r²SCAN+rVV10": [-26.9, -19.4, -14.1], "optB88-vdW": [-22.0, -15.3, -10.6], "RPBE": [-10.6, -5.9, -2.6], "range": [16.3, 13.5, 11.5], "range_without_RPBE": [4.9, 4.1, 3.5]}}, "from_the_gas": {"about": "Of an ideal gas that is trapped at every collision, and then either leaves or takes this step, on 15 sites a nm².", "collisions_per_site_and_s_at_10_Pa": [4400.0, 4000.0, 3700.0], "log10_chance_per_collision": {"rev-vdW-DF2": [0.0, -0.1, -0.6], "r²SCAN+rVV10": [0.0, 0.0, 0.0], "optB88-vdW": [0.0, 0.0, 0.0], "RPBE": [-17.2, -15.3, -13.9], "range": [17.2, 15.3, 13.9], "range_without_RPBE": [0.0, 0.1, 0.6]}}}, "in_rev-vdW-DF2": {"apart": {"Co(iPr-dad)2*": "no bond to the slab", "Co(iPr-dad)*": "Co to 3 Co and 4 Si; N to 1 Si (×2)", "iPr-dad*": "N to 1 Co and 1 Si (×2)"}, "along_the_path": {"before": {"eV_against_the_top_on_the_structures_mesh": -0.35, "parting_Co1–N12_Å": 1.99, "bonded": "Co to 1 Co and 1 Si"}, "top": {"eV_against_the_top_on_the_structures_mesh": 0.0, "parting_Co1–N12_Å": 2.94, "bonded": "Co to 1 Co and 2 Si"}, "after": {"eV_against_the_top_on_the_structures_mesh": -0.2, "parting_Co1–N12_Å": 4.19, "bonded": "Co to 1 Co and 3 Si"}}, "at_the_top": {"bonds_to_the_slab_Å": {"Co1–Co(s)": [2.4], "Co1–Si(s)": [2.49, 2.59]}, "own_bonds_Å": {"C2–C6": 1.53, "C6–C8": 1.53, "C6–N12": 1.47, "N12–C13": 1.27, "C13–C15": 1.48, "C15–N17": 1.27, "N17–C18": 1.46, "C18–C20": 1.53, "C18–C24": 1.53, "C28–C32": 1.53, "C32–C34": 1.52, "Co1–N38": 1.99, "C32–N38": 1.46, "N38–C39": 1.31, "C39–C41": 1.43, "Co1–N43": 1.99, "C41–N43": 1.31, "N43–C44": 1.47, "C44–C46": 1.52, "C44–C50": 1.53}, "bader_charge_e": 0.35, "bader_charges_e": {"Co1": 0.56, "C2": 0.02, "C6": 0.33, "C8": 0.01, "N12": -1.07, "C13": 0.67, "C15": 0.67, "N17": -1.07, "C18": 0.35, "C20": 0.01, "C24": 0.03, "C28": 0.02, "C32": 0.32, "C34": 0.01, "N38": -1.07, "C39": 0.58, "C41": 0.56, "N43": -1.09, "C44": 0.33, "C46": 0.01, "C50": 0.03}, "work_function_eV": {"clean": 5.15, "with_it": 3.58}, "d_band_centre_of_the_bonded_atoms_when_clean_eV": -1.25, "moment_of_the_cell_μB": 1.67, "largest_move_of_a_slab_atom_Å": 0.12, "wavenumbers_cm-1": "70i 38 45 48 51 57 62 63 79 84 87 91 91 102 112 113 116 128 135 141 159 184 208 217 218 227 233 246 260 266 269 275 290 294 305 320 322 327 364 374 379 393 422 440 474 486 487 512 539 544 573 686 693 784 803 813 827 855 878 887 891 896 898 900 904 919 921 924 928 933 955 962 991 1015 1055 1093 1094 1108 1118 1120 1125 1127 1129 1143 1154 1157 1157 1246 1257 1263 1267 1269 1285 1308 1309 1316 1334 1339 1339 1341 1346 1357 1358 1361 1364 1368 1371 1413 1419 1422 1424 1427 1429 1434 1439 1440 1442 1443 1448 1448 1449 1452 1459 1468 1551 1619 1666 2729 2832 2883 2892 2899 2913 2929 2929 2929 2933 2935 2937 2939 2946 2992 2993 2994 2997 3000 3002 3003 3007 3007 3010 3011 3016 3019 3024 3030 3030 3057 3076", "structure_Å": "Co1 0.00 0.00 1.71; C2 -2.61 3.39 3.35; H3 -2.94 4.26 2.77; H4 -2.81 3.57 4.42; H5 -3.21 2.52 3.03; C6 -1.11 3.15 3.13; H7 -0.96 2.95 2.06; C8 -0.30 4.40 3.49; H9 -0.52 4.77 4.51; H10 -0.57 5.20 2.78; H11 0.78 4.22 3.40; N12 -0.77 1.90 3.82; C13 -0.18 1.96 4.95; H14 0.19 2.92 5.37; C15 0.07 0.80 5.83; H16 1.03 0.86 6.39; N17 -0.78 -0.12 6.00; C18 -0.53 -1.19 6.97; H19 -0.67 -2.13 6.39; C20 0.84 -1.24 7.63; H21 1.65 -1.28 6.89; H22 0.92 -2.14 8.26; H23 1.01 -0.37 8.28; C24 -1.66 -1.14 8.01; H25 -1.61 -2.01 8.68; H26 -1.58 -0.23 8.61; H27 -2.64 -1.13 7.51; C28 -3.16 -0.54 3.34; H29 -2.93 -0.29 4.39; H30 -2.96 0.34 2.72; H31 -4.23 -0.80 3.24; C32 -2.31 -1.73 2.88; H33 -2.57 -1.89 1.81; C34 -2.66 -3.01 3.64; H35 -2.08 -3.87 3.28; H36 -2.51 -2.90 4.72; H37 -3.72 -3.23 3.46; N38 -0.90 -1.35 2.86; C39 -0.04 -1.99 3.61; H40 -0.32 -2.85 4.23; C41 1.30 -1.50 3.62; H42 2.08 -2.01 4.20; N43 1.53 -0.43 2.90; C44 2.87 0.18 2.86; H45 3.07 0.32 1.78; C46 4.00 -0.68 3.43; H47 4.95 -0.17 3.22; H48 4.03 -1.67 2.95; H49 3.92 -0.80 4.52; C50 2.83 1.57 3.49; H51 2.70 1.51 4.58; H52 3.78 2.09 3.27; H53 2.02 2.17 3.06; Co(s) 0.30 0.41 -0.64; Si(s) 1.33 -1.51 0.08; Si(s) -1.87 0.38 0.11"}}, "notes": ["Co(iPr-dad)2* is taken as it lands from the gas, with no full bond from its Co to the slab. A form with one may be much lower, and may be the one in which it lands on another face.", "In RPBE the reactant lies above the free molecule at this structure, so that method's rates here mean little."], "run_times": ["a search for a fragment's poses with the learned potential PET-MAD (197 atoms): 2,518 s on 16 vCPUs (AMD EPYC).", "a search for a step's saddles with the learned potential PET-MAD (197 atoms): 11,599 s on 16 vCPUs (Intel Xeon).", "rev-vdW-DF2 search for a saddle and its ends in our DFT code, with the learned potential PET-MAD choosing the steps (197 atoms): 6,492 s on 16 vCPUs (AMD EPYC).", "rev-vdW-DF2 relaxation of a slab in our DFT code (144 atoms): 66 s on 16 vCPUs (AMD EPYC).", "rev-vdW-DF2 single point on a slab in our DFT code, with a search for lower electronic states, 2 runs (144 atoms): 39 to 914 s each on 16 vCPUs (AMD EPYC).", "r²SCAN+rVV10 single point on a slab in our DFT code, with a search for lower electronic states (144 atoms): 293 s on 16 vCPUs (AMD EPYC).", "optB88-vdW single point on a slab in our DFT code, with a search for lower electronic states (144 atoms): 136 s on 16 vCPUs (AMD EPYC).", "RPBE single point on a slab in our DFT code, with a search for lower electronic states (144 atoms): 142 s on 16 vCPUs (AMD EPYC).", "searches for saddles and their ends with a learned potential, and not DFT (197 atoms): 61 s on one shared H100.", "rev-vdW-DF2 single point on a slab in our DFT code, with a search for lower electronic states (197 atoms): 1,082 s on 32 vCPUs (AMD EPYC).", "r²SCAN+rVV10 single point on a slab in our DFT code, with a search for lower electronic states (197 atoms): 1,874 s on 32 vCPUs (Intel Xeon).", "optB88-vdW single point on a slab in our DFT code, with a search for lower electronic states (197 atoms): 1,612 s on 32 vCPUs (Intel Xeon).", "RPBE single point on a slab in our DFT code, with a search for lower electronic states (197 atoms): 474 s on 32 vCPUs (AMD EPYC).", "rev-vdW-DF2 force constants of an adsorbate by finite differences in our DFT code, 9 runs (197 atoms): 1,513 to 8,711 s each on 16 vCPUs (AMD EPYC, Intel Xeon)."]}